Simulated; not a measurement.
{"material": "amorphous Hf₆₀Y₁₆Zr₁₆Mg₈ oxide", "nominal_atomic_percent": {"Hf": 21.13, "Mg": 2.82, "O": 64.79, "Y": 5.63, "Zr": 5.63}, "how_its_cells_were_made": "The learned potential PET-MAD-S 1.6 cooled 6 melts of about 100 atoms (starting temperature 4200 to 4500 K) at 92 to 99 K/ps, with its pressure corrected to DFT's, to 45% of their starting temperature, and then to 300 K in a few ps. VASP, in r²SCAN+rVV10 without spin, then relaxed each glass's atoms and volume at 0 K. Springs kept the hot anions from pairing. So fast a quench leaves more disorder than a real glass has, and the composition may really crystallise or unmix.", "cell": "Number 3 of 6. One cell's values scatter about the glass's.", "atoms_in_the_cell": {"Hf": 21, "Mg": 2, "O": 65, "Y": 6, "Zr": 6}, "structure": {"method": "A learned potential's quench, last relaxed in r²SCAN+rVV10 by our DFT code.", "cubic_cell_side_angstrom": 10.717, "positions_angstrom": {"Hf": [[1.94, 2.3, 1.63], [6.5, 8.38, 1.18], [2.73, 8.49, 3.87], [8.0, 4.03, 6.0], [3.35, 7.68, 10.0], [4.08, 9.0, 6.7], [7.67, 3.1, 8.96], [4.83, 3.1, 0.19], [8.45, 10.3, 7.84], [0.36, 7.16, 1.82], [9.3, 6.96, 6.62], [1.08, 10.31, 10.01], [7.14, 5.32, 0.69], [7.47, 0.57, 0.12], [0.33, 2.47, 7.38], [2.51, 2.76, 4.75], [6.12, 3.5, 3.27], [1.76, 6.7, 7.15], [0.9, 10.16, 6.86], [4.63, 5.85, 5.23], [10.01, 1.43, 4.67]], "Mg": [[8.37, 6.17, 3.49], [10.09, 8.64, 4.39]], "O": [[10.23, 5.45, 2.77], [1.88, 3.96, 3.17], [1.28, 1.23, 5.73], [4.98, 5.29, 7.19], [7.91, 5.57, 7.38], [6.74, 2.66, 7.05], [10.16, 6.19, 0.26], [9.29, 3.39, 7.64], [8.31, 7.69, 4.91], [6.57, 4.9, 4.85], [3.99, 2.63, 9.08], [6.23, 1.92, 9.88], [4.67, 8.28, 8.56], [9.8, 0.86, 6.72], [0.3, 1.94, 3.06], [8.17, 8.17, 7.88], [7.04, 6.8, 2.2], [3.69, 1.39, 0.77], [9.34, 5.31, 5.21], [6.87, 10.23, 9.06], [1.3, 0.88, 8.41], [2.83, 5.99, 8.78], [10.68, 6.61, 8.17], [0.84, 0.6, 0.93], [8.49, 2.69, 4.5], [8.84, 1.11, 1.49], [2.92, 9.62, 10.23], [3.63, 9.57, 2.52], [8.3, 9.43, 0.6], [0.48, 3.41, 5.51], [10.09, 9.04, 6.32], [2.09, 6.66, 0.6], [1.51, 3.82, 8.22], [8.44, 3.91, 10.65], [6.47, 9.54, 2.95], [1.8, 6.65, 3.28], [3.22, 7.34, 5.85], [6.1, 4.55, 9.74], [7.32, 7.07, 10.31], [2.32, 9.6, 5.54], [6.02, 2.1, 1.71], [4.8, 7.34, 0.53], [2.58, 4.95, 5.89], [8.65, 1.31, 9.26], [0.93, 9.04, 3.08], [5.72, 1.69, 4.2], [0.23, 8.82, 0.44], [3.13, 1.58, 3.3], [4.89, 10.02, 5.06], [5.69, 10.3, 0.7], [3.88, 2.58, 6.23], [4.3, 4.22, 3.94], [9.4, 10.44, 3.9], [0.52, 3.28, 0.57], [7.24, 10.54, 6.16], [4.38, 0.16, 7.43], [3.0, 3.94, 0.66], [5.42, 4.59, 1.56], [4.36, 7.05, 3.61], [10.23, 9.73, 8.81], [2.04, 8.62, 7.89], [7.78, 4.39, 2.46], [5.74, 7.72, 6.1], [0.48, 6.92, 5.55], [9.45, 8.07, 2.55]], "Y": [[9.38, 7.84, 9.83], [1.08, 4.97, 10.11], [4.61, 0.25, 9.56], [6.31, 6.77, 8.27], [9.51, 3.21, 1.83], [3.47, 5.6, 2.15]], "Zr": [[0.62, 5.19, 4.41], [5.55, 1.2, 6.13], [3.56, 3.98, 7.74], [6.77, 9.04, 4.85], [4.81, 0.4, 2.56], [9.97, 10.12, 1.94]]}}, "density": {"method": "The volume that VASP's r²SCAN+rVV10 gave after the learned potential's quench.", "known_error": "It was 4% from the measured density (root mean square) in 45 oxide glasses and dense films.", "g_per_cm3": 7.98}, "thermal_conductivity": {"method": "Calculated by the harmonic theory of Allen and Feldman, in r²SCAN+rVV10 without spin, by our plane-wave PAW DFT code. That relaxed the cell's atoms again at its volume, to 0.003 eV/Å, and found its force constants by perturbation theory, at 500 eV and Γ. They were interpolated to 4×4×4 wavevectors, with the long-ranged forces of the Born charges. A mode's diffusivity sums its couplings to the others by the heat flux, and we gave that sum's delta function a Gaussian's standard deviation of 1.1 meV, which is four spacings of the lower half of the modes. The modes have Bose–Einstein statistics, and the structure is frozen at every temperature. Anharmonicity, the long free paths of sound waves, any electrons' heat and a film's interfaces are left out.", "known_error": "It usually reads low, and it failed its check on films. For about 55 bulk oxide glasses at room temperature, it gave a median 0.8 of the measured value, and 0.65 to 1.1 for eight in ten. About a quarter of those were measured as diffusivities, which we multiplied by our own heat capacities. For 19 oxide and nitride films the median was 0.8 too, but that range was 0.5 to 1.6, and it predicted the changes between one laboratory's films no better than assuming none. In–Zn and In–Ga–Zn oxides read 0.45 to 0.75, and no oxide of Hf or Zr could be checked. Other temperatures are nearly unchecked, and the cold values can be much lower still, as Si₃N₄'s was at 100 K.", "at_300_k_w_per_m_k": 0.885, "along_x_y_and_z_at_300_k_w_per_m_k": [0.874, 0.871, 0.908], "by_temperature_w_per_m_k": {"100 K": 0.422, "150 K": 0.596, "200 K": 0.726, "250 K": 0.819, "300 K": 0.885, "400 K": 0.965, "500 K": 1.01, "600 K": 1.03}}, "dielectric_response": {"method": "Perturbation theory in r²SCAN+rVV10 by our DFT code, on a shifted 2×2×2 mesh, with the ions' part from the harmonic modes at Γ. One soft mode can dominate that part in a cell.", "known_error": "These weren't themselves checked against measurements. In 356 oxide cells both constants were a median 2% above those of a method in VASP, whose static constant erred by about 25% against measured oxides. That one was 1.6 to 1.8 times too high for five of nine films with much La or Zr, and only 0.4 to 0.6 of the four highest measured constants, those of Nb₂O₅, SrTa₂O₆, LaLuO₃ and a bismuth borate.", "electronic_dielectric_constant": 4.36, "static_dielectric_constant": 20.1, "mean_born_charges_e": {"Hf": 4.89, "Mg": 2.18, "O": -2.48, "Y": 3.97, "Zr": 5.11}}, "run_times": ["r²SCAN+rVV10 relaxation, perturbation theory with a field and Allen–Feldman sums in our DFT code (100 atoms): 723 s on 16 vCPUs (AMD EPYC)."]}